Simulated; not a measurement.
{"series": "The ions of M(NtBu)Cl, in the gas", "what_changes": "the central atom, M", "about": "These values are gathered from the members' own records, and the series may have further members that aren't given here. A pair of members is compared in the methods that have both. The methods disagree on it if two put it in opposite orders, each by more than any stated margin, and it's otherwise too close to tell if one is within that margin. Signs are counted likewise. A percentage is null where the mean size is within the margin. Agreement between methods doesn't show that they're right.", "quantities": [{"quantity": "the vertical ionisation energy, in eV", "methods_and_checks": ["Single points in PySCF, in a triple-zeta basis with diffuse functions (quadruple zeta for CCSD(T)), on ωB97X-D3(BJ) structures, with a shared spin–orbit shift and, unless the value is vertical, zero-point energy. A member may never have been made. The check that follows covers only the members that are marked as within it. On 24 measured vertical ionisation energies of transition metals' compounds (d⁰ and d¹⁰ halides and oxides, metallocenes and two carbonyls), ωB97M-V is off by a mean of 0.22 eV (2.3%), which passes the limit of 5% that was set beforehand, as do its trends."], "members": [{"member": "Nb(NtBu)Cl", "ωB97M-V": 7.0, "PBE0-D3(BJ)": 7.01, "r²SCAN-D4": 6.97, "B2GP-PLYP-D3(BJ)": 6.94, "CCSD(T)": 6.95}, {"member": "Ta(NtBu)Cl", "note": "In ωB97M-V, Ta(NtBu)Cl is a mixture of spins (⟨S²⟩ is 0.54, against 0.00 for a pure singlet), and no energy is corrected for that.", "ωB97M-V": 7.18, "PBE0-D3(BJ)": 7.02, "r²SCAN-D4": 7.0, "B2GP-PLYP-D3(BJ)": 6.97, "CCSD(T)": 7.1}, {"member": "Mo(NtBu)Cl", "note": "In the reference determinant of CCSD(T), Mo(NtBu)Cl⁺ at the neutral's structure is a mixture of spins (⟨S²⟩ is 2.17, against 2.00 for a pure triplet), which makes CCSD(T) and B2GP-PLYP-D3(BJ) less sure.", "ωB97M-V": 7.78, "PBE0-D3(BJ)": 7.83, "r²SCAN-D4": 7.91, "B2GP-PLYP-D3(BJ)": 7.98, "CCSD(T)": 7.94}], "agreement": {"margin": 0.05, "all methods": {"on_each_member's_sign": {"agree": 3, "disagree": 0}, "on_each_pair's_order": {"agree": 2, "disagree": 0, "too_close_to_tell": 1}}, "PBE0-D3(BJ) against ωB97M-V": {"on_each_member's_sign": {"agree": 3, "disagree": 0}, "on_each_pair's_order": {"agree": 2, "disagree": 0, "too_close_to_tell": 1}, "mean_difference": -0.0333, "mean_absolute_difference_as_percent_of_the_mean_size": 1.0, "mean_absolute_difference_in_changes_between_members_as_percent_of_their_mean_size": 26.9}, "r²SCAN-D4 against ωB97M-V": {"on_each_member's_sign": {"agree": 3, "disagree": 0}, "on_each_pair's_order": {"agree": 2, "disagree": 0, "too_close_to_tell": 1}, "mean_difference": -0.0267, "mean_absolute_difference_as_percent_of_the_mean_size": 1.5, "mean_absolute_difference_in_changes_between_members_as_percent_of_their_mean_size": 39.7}, "B2GP-PLYP-D3(BJ) against ωB97M-V": {"on_each_member's_sign": {"agree": 3, "disagree": 0}, "on_each_pair's_order": {"agree": 2, "disagree": 0, "too_close_to_tell": 1}, "mean_difference": -0.0233, "mean_absolute_difference_as_percent_of_the_mean_size": 2.1, "mean_absolute_difference_in_changes_between_members_as_percent_of_their_mean_size": 52.6}, "CCSD(T) against ωB97M-V": {"on_each_member's_sign": {"agree": 3, "disagree": 0}, "on_each_pair's_order": {"agree": 3, "disagree": 0}, "mean_difference": 0.01, "mean_absolute_difference_as_percent_of_the_mean_size": 1.3, "mean_absolute_difference_in_changes_between_members_as_percent_of_their_mean_size": 30.8}}}, {"quantity": "the adiabatic ionisation energy, in eV", "methods_and_checks": ["Single points in PySCF, in a triple-zeta basis with diffuse functions (quadruple zeta for CCSD(T)), on ωB97X-D3(BJ) structures, with a shared spin–orbit shift and, unless the value is vertical, zero-point energy. A member may never have been made. Each ion has the lowest form that any start reached. Other isomers weren't searched for, and may lie lower. The check that follows covers only the members that are marked as within it. On 23 measured adiabatic ionisation energies of transition metals' compounds (small oxides, carbonyls, Cp compounds and three monofluorides), ωB97M-V is off by a mean of 0.22 eV (2.9%), which passes the limit of 5% that was set beforehand, as do its trends."], "members": [{"member": "Nb(NtBu)Cl", "ωB97M-V": 6.82, "PBE0-D3(BJ)": 6.8, "r²SCAN-D4": 6.78, "B2GP-PLYP-D3(BJ)": 6.69, "CCSD(T)": 6.77}, {"member": "Ta(NtBu)Cl", "note": "In ωB97M-V, Ta(NtBu)Cl is a mixture of spins (⟨S²⟩ is 0.54, against 0.00 for a pure singlet), and no energy is corrected for that.", "ωB97M-V": 6.97, "PBE0-D3(BJ)": 6.79, "r²SCAN-D4": 6.77, "B2GP-PLYP-D3(BJ)": 6.74, "CCSD(T)": 6.91}, {"member": "Mo(NtBu)Cl", "note": "In the reference determinant of B2GP-PLYP-D3(BJ), Mo(NtBu)Cl⁺ is a mixture of spins (⟨S²⟩ is 2.28, against 2.00 for a pure triplet), which makes B2GP-PLYP-D3(BJ) less sure.", "ωB97M-V": 7.33, "PBE0-D3(BJ)": 7.31, "r²SCAN-D4": 7.29, "B2GP-PLYP-D3(BJ)": 7.32, "CCSD(T)": 7.41}], "agreement": {"margin": 0.05, "all methods": {"on_each_member's_sign": {"agree": 3, "disagree": 0}, "on_each_pair's_order": {"agree": 2, "disagree": 0, "too_close_to_tell": 1}}, "PBE0-D3(BJ) against ωB97M-V": {"on_each_member's_sign": {"agree": 3, "disagree": 0}, "on_each_pair's_order": {"agree": 2, "disagree": 0, "too_close_to_tell": 1}, "mean_difference": -0.0733, "mean_absolute_difference_as_percent_of_the_mean_size": 1.0, "mean_absolute_difference_in_changes_between_members_as_percent_of_their_mean_size": 31.4}, "r²SCAN-D4 against ωB97M-V": {"on_each_member's_sign": {"agree": 3, "disagree": 0}, "on_each_pair's_order": {"agree": 2, "disagree": 0, "too_close_to_tell": 1}, "mean_difference": -0.0933, "mean_absolute_difference_as_percent_of_the_mean_size": 1.3, "mean_absolute_difference_in_changes_between_members_as_percent_of_their_mean_size": 31.4}, "B2GP-PLYP-D3(BJ) against ωB97M-V": {"on_each_member's_sign": {"agree": 3, "disagree": 0}, "on_each_pair's_order": {"agree": 2, "disagree": 0, "too_close_to_tell": 1}, "mean_difference": -0.123, "mean_absolute_difference_as_percent_of_the_mean_size": 1.8, "mean_absolute_difference_in_changes_between_members_as_percent_of_their_mean_size": 43.1}, "CCSD(T) against ωB97M-V": {"on_each_member's_sign": {"agree": 3, "disagree": 0}, "on_each_pair's_order": {"agree": 3, "disagree": 0}, "mean_difference": -0.01, "mean_absolute_difference_as_percent_of_the_mean_size": 0.9, "mean_absolute_difference_in_changes_between_members_as_percent_of_their_mean_size": 27.5}}}, {"quantity": "the adiabatic electron affinity, in eV", "methods_and_checks": ["Single points in PySCF, in a triple-zeta basis with diffuse functions (quadruple zeta for CCSD(T)), on ωB97X-D3(BJ) structures, with a shared spin–orbit shift and, unless the value is vertical, zero-point energy. A member may never have been made. Each ion has the lowest form that any start reached. Other isomers weren't searched for, and may lie lower. The check that follows covers only the members that are marked as within it. On 36 measured adiabatic electron affinities of transition metals' compounds (mostly oxides and carbonyls, with only two halides), ωB97M-V is off by a mean of 0.20 eV (9.8%), which passes the limit of 12% that was set beforehand, as do its trends."], "members": [{"member": "Nb(NtBu)Cl", "note": "The doublet of Nb(NtBu)Cl⁻ lies too close to its quartet to be sure of its spin.", "ωB97M-V": 1.41, "PBE0-D3(BJ)": 1.44, "r²SCAN-D4": 1.42, "B2GP-PLYP-D3(BJ)": 1.31, "CCSD(T)": 1.46}, {"member": "Ta(NtBu)Cl", "note": "In ωB97M-V, Ta(NtBu)Cl is a mixture of spins (⟨S²⟩ is 0.54, against 0.00 for a pure singlet), and no energy is corrected for that.", "ωB97M-V": 1.77, "PBE0-D3(BJ)": 1.57, "r²SCAN-D4": 1.46, "B2GP-PLYP-D3(BJ)": 1.7, "CCSD(T)": 1.78}, {"member": "Mo(NtBu)Cl", "note": "In the reference determinant of B2GP-PLYP-D3(BJ), Mo(NtBu)Cl⁻ is a mixture of spins (⟨S²⟩ is 2.17, against 2.00 for a pure triplet), which makes B2GP-PLYP-D3(BJ) less sure.", "ωB97M-V": 1.38, "PBE0-D3(BJ)": 1.01, "r²SCAN-D4": 0.9, "B2GP-PLYP-D3(BJ)": 1.34, "CCSD(T)": 1.34}], "agreement": {"margin": 0.05, "all methods": {"on_each_member's_sign": {"agree": 3, "disagree": 0}, "on_each_pair's_order": {"agree": 1, "disagree": 0, "too_close_to_tell": 2}}, "PBE0-D3(BJ) against ωB97M-V": {"on_each_member's_sign": {"agree": 3, "disagree": 0}, "on_each_pair's_order": {"agree": 2, "disagree": 0, "too_close_to_tell": 1}, "mean_difference": -0.18, "mean_absolute_difference_as_percent_of_the_mean_size": 13.2, "mean_absolute_difference_in_changes_between_members_as_percent_of_their_mean_size": 102.6}, "r²SCAN-D4 against ωB97M-V": {"on_each_member's_sign": {"agree": 3, "disagree": 0}, "on_each_pair's_order": {"agree": 1, "disagree": 0, "too_close_to_tell": 2}, "mean_difference": -0.26, "mean_absolute_difference_as_percent_of_the_mean_size": 17.5, "mean_absolute_difference_in_changes_between_members_as_percent_of_their_mean_size": 125.6}, "B2GP-PLYP-D3(BJ) against ωB97M-V": {"on_each_member's_sign": {"agree": 3, "disagree": 0}, "on_each_pair's_order": {"agree": 2, "disagree": 0, "too_close_to_tell": 1}, "mean_difference": -0.07, "mean_absolute_difference_as_percent_of_the_mean_size": 4.6, "mean_absolute_difference_in_changes_between_members_as_percent_of_their_mean_size": 15.4}, "CCSD(T) against ωB97M-V": {"on_each_member's_sign": {"agree": 3, "disagree": 0}, "on_each_pair's_order": {"agree": 2, "disagree": 0, "too_close_to_tell": 1}, "mean_difference": 0.00667, "mean_absolute_difference_as_percent_of_the_mean_size": 2.2, "mean_absolute_difference_in_changes_between_members_as_percent_of_their_mean_size": 23.1}}}, {"quantity": "the peak of the total cross section for ionisation by electrons, in Å²", "methods_and_checks": ["The binary-encounter-Bethe (BEB) model, on PySCF's Hartree–Fock orbitals with its threshold moved to DFT's ionisation energy, or on G₀W₀'s levels from ωB97X-D3(BJ). Both have core potentials beyond Ne. On 1 measured peak cross section of a transition metal's compound, BEB on Hartree–Fock's levels is off by 0.30 Å² (2.0%), but that is too few to judge."], "members": [{"member": "Nb(NtBu)Cl", "BEB on Hartree–Fock's levels": 20.8, "BEB on G₀W₀'s levels": 23.7}, {"member": "Ta(NtBu)Cl", "note": "In ωB97M-V, Ta(NtBu)Cl is a mixture of spins (⟨S²⟩ is 0.54, against 0.00 for a pure singlet), and no energy is corrected for that.", "BEB on Hartree–Fock's levels": 20.8, "BEB on G₀W₀'s levels": 23.2}, {"member": "Mo(NtBu)Cl", "BEB on Hartree–Fock's levels": 19.7, "BEB on G₀W₀'s levels": 22.9}], "agreement": {"BEB on G₀W₀'s levels against BEB on Hartree–Fock's levels": {"on_each_member's_sign": {"agree": 3, "disagree": 0}, "on_each_pair's_order": {"agree": 2, "disagree": 0, "too_close_to_tell": 1}, "mean_difference": 2.83, "mean_absolute_difference_as_percent_of_the_mean_size": 13.9, "mean_absolute_difference_in_changes_between_members_as_percent_of_their_mean_size": 72.7}}}, {"quantity": "the mean static electronic polarisability, in Å³", "methods_and_checks": ["ωB97M-V without its VV10 term, in PySCF, with all electrons in x2c-TZVPPall and diffuse functions. The polarisability is the electronic part alone, from the dipole in small static fields. The check that follows covers only the members that are marked as within it. On 16 measured polarisabilities (of hydrides, halides, three metallocenes and OsO4), ωB97M-V is off by a mean of 0.31 Å³ (3.6%), which passes the limit of 6% that was set beforehand, as do its trends."], "members": [{"member": "Nb(NtBu)Cl", "ωB97M-V": 20.2}, {"member": "Ta(NtBu)Cl", "note": "In ωB97M-V, Ta(NtBu)Cl is a mixture of spins (⟨S²⟩ is 0.54, against 0.00 for a pure singlet), and no energy is corrected for that.", "ωB97M-V": 20.0}, {"member": "Mo(NtBu)Cl", "ωB97M-V": 18.3}]}]}